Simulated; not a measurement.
{"formula": "WCrB2", "space_group": "I-4m2", "property": "electric field gradients and quadrupole couplings", "method": {"name": "r²SCAN", "program": "dft", "known_error": "In our tests on 74 crystals, none a known magnet or with a U, 83 quadrupole couplings lay typically 10% from the measured ones, but small ones can be far off, and in four salts with nearly degenerate d orbitals Fe's Mössbauer splittings were mostly 1.6 to 3 times too large."}, "notes": ["The gradients are for atoms at rest. Vzz is the tensor's principal value of largest size. A coupling is the size of eQVzz/h, for the isotope's tabulated quadrupole moment Q (Stone, IAEA, INDC(NDS)-0833, 2021). A site's number counts its element's sites in the structure's order.", "Spin–orbit coupling is left out, which can move the gradients at and beside W. In our tests it moved some heavy elements' by next to nothing, and Bi's in Bi₂Se₃ by over half.", "We haven't compared a gradient at W with measurement, so the known error doesn't cover it.", "The gradients are those of the magnetic state, whose order, uneven filling of the orbitals or slight distortion can give a site a gradient or an asymmetry that the structure's symmetry forbids. Where it makes a site's atoms differ, the largest is given. An NQR line leaves out the hyperfine field of that order, which would split it.", "The remaining notes are on the crystal's structure and ground state.", "r²SCAN can give a metal moments that are too large, or that the real one lacks, and can choose the wrong order."], "caution": "Some of these results are doubtful; see the notes after them.", "values": {"sites": {"W": {"Vzz_1e21_V_per_m2": -2.07, "asymmetry": 0.07}, "Cr": {"Vzz_1e21_V_per_m2": -2.44, "asymmetry": 0.54, "isotope": "53Cr", "quadrupole_coupling_size_MHz": 8.84, "highest_NQR_line_MHz": 4.63}, "B1": {"Vzz_1e21_V_per_m2": -0.39, "asymmetry": 0.18, "Vzz_axis": "at right angles to c", "isotope": "11B", "quadrupole_coupling_size_MHz": 0.386, "highest_NQR_line_MHz": 0.194}, "B2": {"Vzz_1e21_V_per_m2": 0.15, "asymmetry": 0.98, "isotope": "11B", "quadrupole_coupling_size_MHz": 0.144, "highest_NQR_line_MHz": 0.083}}}, "structure": {"cell": {"a": 3.056, "c": 16.283}, "sites": [["W", "4e", 0, 0, 0.1956], ["Cr", "4f", 0, 0.5, 0.0519], ["B", "4e", 0, 0, 0.3513], ["B", "4f", 0, 0.5, 0.5859]], "relaxed_in": "r²SCAN", "starting_structure": "a calculated one from the Open Quantum Materials Database"}, "ground_state": {"method": "r²SCAN", "program": "dft", "energy_above_hull_meV_per_atom": 0, "magnetic_order": "antiferromagnetic"}, "notes_on_the_results": {"notes": ["By Löwdin's projections, B1's p orbital along the axis of Vzz holds 0.95 electrons, and the two across it 0.87 each on average; B2's p orbital along the axis of Vzz holds 0.83 electrons, and the two across it 0.91 each on average. These counts move charge from anions to cations, so they compare only between sites with like neighbours, and to about 0.03 electron. In our tests an imbalance of under 0.2 electron followed the gradient poorly.", "At W and Cr, a coarser mesh of k-points may change the gradient by up to a quarter, or by 0.04 × 10²¹ V/m² where it is small.", "Where the asymmetry is near 1, Vzz's sign and axis say little."]}, "run_times": {"this_property": ["r²SCAN single point with electric field gradients, 2 runs (16 atoms, spin-polarised): 40 s (540 k-points) and 1.9 min (1,200 k-points) on 16 vCPUs.", "r²SCAN single point (16 atoms, 540 k-points, spin-polarised): 72 s on 16 vCPUs (Intel Xeon).", "Together these used 61 vCPU-minutes."]}}